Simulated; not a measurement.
{"material": "amorphous Ge₃₅As₃₀Se₃₅", "family": "selector and phase-change alloys", "design": {"base": "As", "second": "Se", "second_percent": 35, "third": "Ge", "third_percent": 35, "fourth": null, "fourth_percent": 0}, "nominal_atomic_percent": {"As": 30.0, "Ge": 35.0, "Se": 35.0}, "method": "One cell of this glass, which learned potentials quenched from the melt and DFT then relaxed. One cell's values scatter about the glass's. The melts were cooled under a load, which was chosen to bring six trial glasses near their measured densities. So fast a quench leaves more disorder than a real glass has, and the composition may really crystallise or unmix. VASP then calculated the cells in r²SCAN+rVV10 at one k-point, without spin. A cell counts as relaxed if no force is over 0.15 eV/Å. A learned potential proposes how the ions follow a strain or a field, and directions in which it slides are pinned. That can leave one cell's modulus a fifth too high. The moduli are Voigt's averages, an upper bound. Neighbours are counted within 0.4 Å of the sum of their covalent radii but not across four-membered rings, and their means are over the atoms. The mean bond length averages each kind of bond's median. The formation energy is from the elements' crystals and molecules, whose runs had their own cutoff and k-meshes, with no correction. The electrons' responses are plain r²SCAN's. The spectrum is of independent electrons on a finer mesh, with the empty bands raised by HSE06's shift. Tauc's line is fitted where α is 100,000 to 400,000 per cm. The index is at 1550 nm, from that spectrum alone. The index leaves out the defects' absorption, below the Tauc gap or under 0.25 eV in r²SCAN. A nearly gapless cell's index can be a fifth from the others'.", "check_against_measurements": {"summary": "Against measurements on chalcogenide films and glasses, this method's mean error, and its root-mean-square error in a change, were: density 3% low and 4% (32 cases, and 1 with no value); Young's modulus 14% low and 20% (32 cases); index 7% high and 11% (18 cases); dielectric constant κ 4% high and 24% (8 cases, and 2 with no value); Tauc gap 22% low and 29% (27 cases). Over amorphous materials of all sorts, they were 1% high and 2% for 50 bond lengths, and 1% high and 13% for 53 coordination numbers. Between like materials the Tauc gap did no better than predicting no change. There were too few cases to judge dielectric constant κ. No formation energy or thermal conductivity was compared.", "properties": {"density": {"bar": "met", "least_change_taken_as_resolved": "10%"}, "Young's modulus": {"bar": "missed, with an error in a change of 20%, against a bar of 13% and 44% for predicting no change", "least_change_taken_as_resolved": "22%"}, "refractive index": {"bar": "missed, with an error in a change of 11%, against a bar of 3.5% and 22% for predicting no change", "least_change_taken_as_resolved": "13%"}, "mean bond length": {"bar": "missed, with an error in a change of 2.7% among films, against a bar of 2% and 22% for predicting no change", "least_change_taken_as_resolved": "4%"}, "mean coordination number": {"bar": "missed, with an error in a change of 13% (15% among films), against a bar of 10% and 69% for predicting no change", "least_change_taken_as_resolved": "17%"}}, "failed": {"Tauc gap, between like materials": "an error in a change of 29%, against a bar of 9% and 24% for predicting no change"}}, "atoms_in_the_cell": {"As": 30, "Ge": 35, "Se": 35}, "density_g_per_cm3": 4.688, "youngs_modulus_gpa": 29.929, "mean_coordination": 3.0, "mean_bond_length_angstrom": 2.442, "formation_energy_ev_per_atom": -0.052, "static_dielectric_constant": 13.367, "refractive_index": 3.352, "tauc_gap_ev": 1.064, "bulk_modulus_gpa": 22.329, "shear_modulus_gpa": 11.722, "electronic_dielectric_constant": 9.923, "hse06_gap_between_levels_at_gamma_ev": 0.982, "failures": [], "structure_from_the_learned_potential": {"cubic_cell_side_angstrom": 13.893, "positions_angstrom": {"As": [[0.57, 4.215, 9.658], [0.355, 7.495, 8.319], [3.903, 5.543, 1.758], [12.4, 5.27, 6.25], [4.022, 11.619, 4.477], [7.576, 9.219, 11.052], [4.319, 8.17, 4.727], [10.646, 12.558, 11.098], [12.263, 3.16, 9.315], [2.542, 0.652, 2.228], [8.059, 7.958, 4.253], [11.469, 5.642, 2.364], [6.968, 5.426, 10.593], [6.023, 5.06, 0.562], [12.906, 6.739, 10.291], [7.569, 10.388, 4.651], [6.105, 0.109, 3.3], [10.238, 6.639, 12.981], [2.726, 12.144, 2.435], [11.16, 5.435, 9.16], [12.297, 3.708, 1.017], [10.611, 13.701, 7.206], [0.791, 5.213, 7.396], [5.491, 9.959, 3.393], [0.16, 3.145, 2.697], [13.048, 9.62, 12.925], [7.618, 1.495, 4.689], [9.951, 8.919, 1.717], [4.788, 1.467, 1.679], [8.429, 10.334, 13.069]], "Ge": [[8.91, 11.078, 2.65], [12.364, 9.516, 1.39], [7.719, 13.575, 8.488], [2.262, 5.016, 13.808], [2.599, 1.003, 4.637], [12.562, 11.877, 2.242], [2.788, 1.963, 11.53], [6.095, 4.416, 6.732], [0.63, 12.176, 3.713], [2.973, 10.622, 8.043], [11.439, 8.313, 11.533], [6.401, 3.627, 4.398], [10.394, 4.751, 11.376], [7.435, 12.878, 1.558], [5.026, 8.472, 10.618], [5.541, 7.904, 6.847], [5.257, 4.666, 12.167], [0.41, 7.851, 1.786], [2.759, 9.906, 5.668], [1.55, 10.101, 10.088], [6.359, 0.793, 6.708], [9.917, 10.219, 11.103], [4.334, 3.478, 3.05], [12.776, 12.023, 12.306], [10.178, 3.875, 3.426], [7.928, 7.088, 12.181], [0.882, 12.472, 10.828], [7.991, 7.406, 6.643], [7.381, 12.47, 12.493], [4.271, 13.579, 5.954], [13.299, 5.104, 3.927], [11.075, 9.717, 6.76], [12.385, 1.359, 3.465], [11.905, 12.616, 8.999], [1.678, 8.39, 12.564]], "Se": [[5.603, 12.109, 0.196], [13.795, 0.12, 9.298], [0.546, 10.088, 4.827], [9.407, 8.476, 8.161], [2.813, 3.337, 4.929], [0.112, 6.145, 0.047], [10.412, 8.193, 3.987], [10.686, 12.328, 3.66], [1.179, 6.699, 3.696], [2.324, 8.97, 0.999], [9.456, 1.287, 8.759], [3.595, 10.13, 11.682], [5.109, 2.303, 11.844], [12.798, 13.37, 0.418], [11.86, 2.909, 11.702], [8.299, 5.145, 7.282], [6.35, 12.926, 10.347], [0.455, 0.125, 5.307], [3.208, 12.994, 7.982], [9.018, 11.888, 7.392], [4.462, 5.94, 7.639], [2.252, 2.54, 9.274], [3.221, 5.899, 11.787], [5.286, 9.802, 8.359], [11.128, 2.675, 5.252], [10.365, 2.242, 1.717], [12.646, 10.389, 8.611], [12.81, 7.75, 6.413], [8.066, 4.96, 3.397], [8.529, 0.255, 13.72], [1.496, 2.815, 13.348], [2.663, 13.537, 12.033], [6.48, 7.39, 0.185], [8.335, 3.571, 11.269], [5.568, 2.555, 8.09]]}}, "structure_relaxed_by_dft": {"cubic_cell_side_angstrom": 13.883, "positions_angstrom": {"As": [[0.589, 4.332, 9.655], [0.225, 7.657, 8.293], [3.887, 5.496, 1.837], [12.288, 5.294, 6.275], [3.997, 11.604, 4.435], [7.255, 9.074, 10.995], [4.314, 8.137, 4.703], [10.861, 12.698, 11.288], [12.284, 3.243, 9.326], [2.466, 0.683, 2.258], [8.0, 7.908, 4.2], [11.519, 5.489, 2.243], [6.92, 5.375, 10.675], [6.002, 4.92, 0.676], [12.871, 6.918, 10.324], [7.564, 10.344, 4.599], [6.075, 0.069, 3.236], [10.197, 6.808, 12.876], [2.664, 12.141, 2.425], [11.193, 5.531, 9.162], [12.373, 3.439, 1.067], [10.84, 0.058, 7.307], [0.736, 5.343, 7.361], [5.467, 9.923, 3.382], [0.134, 2.987, 2.867], [13.072, 9.647, 12.873], [7.608, 1.409, 4.642], [9.905, 8.932, 1.535], [4.737, 1.47, 1.699], [8.496, 10.332, 12.69]], "Ge": [[8.887, 11.042, 2.574], [12.352, 9.471, 1.333], [7.79, 13.543, 8.434], [2.233, 4.937, 0.024], [2.57, 0.958, 4.675], [12.556, 11.79, 2.257], [2.817, 1.992, 11.519], [6.172, 4.361, 6.775], [0.597, 12.092, 3.771], [2.984, 10.505, 8.03], [11.312, 8.57, 11.386], [6.428, 3.571, 4.444], [10.374, 4.841, 11.377], [7.434, 12.841, 1.486], [4.817, 8.322, 10.624], [5.571, 7.848, 6.811], [5.227, 4.618, 12.246], [0.404, 7.792, 1.835], [2.76, 9.871, 5.638], [1.524, 10.068, 10.074], [6.384, 0.732, 6.69], [9.87, 10.505, 10.571], [4.328, 3.444, 3.15], [12.938, 12.064, 12.377], [10.163, 3.835, 3.433], [7.834, 7.08, 12.213], [0.999, 12.477, 10.832], [8.036, 7.414, 6.624], [7.359, 12.421, 12.374], [4.276, 13.533, 5.947], [13.25, 5.042, 3.965], [10.869, 9.847, 6.702], [12.29, 1.265, 3.653], [11.982, 12.779, 9.142], [1.655, 8.404, 12.623]], "Se": [[5.596, 12.078, 0.125], [0.07, 0.203, 9.34], [0.519, 10.009, 4.873], [9.154, 8.78, 8.194], [2.84, 3.279, 5.068], [0.09, 6.087, 0.099], [10.344, 8.093, 3.791], [10.645, 12.357, 3.574], [1.165, 6.622, 3.745], [2.31, 8.951, 1.091], [9.401, 1.394, 8.748], [3.482, 10.12, 11.708], [5.138, 2.265, 11.884], [13.135, 13.33, 0.544], [11.883, 3.02, 11.717], [8.369, 5.144, 7.293], [6.342, 12.865, 10.213], [0.45, 0.031, 5.391], [3.242, 12.881, 7.974], [9.209, 12.183, 7.007], [4.486, 5.869, 7.591], [2.32, 2.692, 9.277], [3.19, 5.816, 11.887], [5.297, 9.708, 8.36], [11.028, 2.701, 5.361], [10.356, 2.094, 1.814], [12.599, 10.6, 8.364], [12.564, 7.784, 6.399], [8.063, 4.916, 3.371], [8.569, 0.18, 13.634], [1.541, 2.709, 13.418], [2.862, 13.526, 11.916], [6.558, 7.237, 0.378], [8.357, 3.577, 11.355], [5.656, 2.487, 8.122]]}}, "run_times": ["melt and quench on a learned NEP in LAMMPS, and an anneal on PET-MAD-S 1.6, 6 runs (100 atoms): 912 to 1,420 s each on 4 vCPUs (AMD EPYC).", "r²SCAN+rVV10 relaxation in VASP, 6 runs (100 atoms): 367 to 1,261 s each on 16 vCPUs (AMD EPYC, Intel Xeon).", "r²SCAN response to a field in VASP, with no result: 5,042 s on 16 vCPUs (AMD EPYC).", "r²SCAN+rVV10 elastic constants in VASP, 6 runs (100 atoms): 660 to 935 s each on 16 vCPUs (AMD EPYC, Intel Xeon).", "HSE06 levels in VASP, 4 runs (100 atoms): 119 to 223 s each on 16 vCPUs (AMD EPYC, Intel Xeon).", "r²SCAN optical spectrum in VASP, 4 runs (100 atoms): 542 to 663 s each on 16 vCPUs (AMD EPYC, Intel Xeon).", "r²SCAN response to a field in VASP, 3 runs (100 atoms): 1,212 to 2,879 s each on 16 vCPUs (AMD EPYC, Intel Xeon).", "r²SCAN+rVV10 force constants in VASP, 3 runs (100 atoms): 396 to 554 s each on 16 vCPUs (AMD EPYC, Intel Xeon)."]}